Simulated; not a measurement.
{"formula": "LiPrSn2", "space_group": "Cmcm", "property": "Mössbauer parameters", "of": {"nucleus": "119Sn"}, "method": {"name": "r²SCAN", "program": "our DFT code", "known_error": "In our tests its isomer shifts missed 27 measured ones by 0.12 mm/s on average, and its splittings were typically a quarter off, and too large for tin(II)."}, "notes": ["The parameters are for atoms at rest. Velocities are for the γ ray of 23.87 keV. The splitting has the sign of eQVzz, for the excited level's tabulated quadrupole moment Q of −132 mb (Stone, IAEA, INDC(NDS)-0833, 2021). A site's number counts its element's sites in the structure's order.", "The isomer shift is against CaSnO₃ or SnO₂, from the density at the nucleus by a straight line that is fitted to the measured shifts of 27 sites. How well it ranks similar crystals hasn't been tested. Any hyperfine field from the 4f moments of Pr is left out.", "Spin–orbit coupling is left out, which can move the gradients at and beside Sn. In our tests it moved some heavy elements' by next to nothing, and Bi's in Bi₂Se₃ by over half.", "Where the asymmetry is near 1, the signs and Vzz's axis say little.", "The remaining notes are on the crystal's structure and ground state.", "A real form can lie above another if it is made at high pressure or temperature. DFT can also misrank two forms, as r²SCAN puts rutile above anatase, and hcp Co above bcc.", "Pr is calculated as trivalent, with its 4f electrons held in the core, so their moment and levels are left out. Its PAW file is pslibrary's, regenerated with an added f projector that was set by agreement with VASP.", "The ground state's values with spin–orbit coupling are our DFT code's without it, plus the changes that VASP finds in r²SCAN, since our DFT code can't add it with our PAW files that hold 4f electrons in the core."], "caution": "The crystal's structure or ground state is in some doubt; see the notes after the results.", "values": {"sites": {"Sn1": {"isomer_shift_mm_per_s": 1.89, "quadrupole_splitting_mm_per_s": 0.88, "Vzz_1e21_V_per_m2": -9.41, "asymmetry": 0.91, "Vzz_axis": "along a"}, "Sn2": {"isomer_shift_mm_per_s": 2.09, "quadrupole_splitting_mm_per_s": 1.74, "Vzz_1e21_V_per_m2": -21.0, "asymmetry": 0.09, "Vzz_axis": "along b"}}, "mean_isomer_shift_mm_per_s": 1.99}, "structure": {"cell": {"a": 4.542, "b": 19.247, "c": 4.502}, "sites": [["Li", "4c", 0, 0.1748, 0.25], ["Pr", "4c", 0, 0.3937, 0.25], ["Sn", "4c", 0, 0.0439, 0.25], ["Sn", "4c", 0, 0.7499, 0.25]], "relaxed_in": "r²SCAN", "starting_structure": "a calculated one from the Materials Project"}, "ground_state": {"method": "r²SCAN", "program": "our DFT code", "energy_above_hull_meV_per_atom": 19, "magnetic_order_without_4f_moments": "none"}, "notes_on_the_results": {"notes": ["By Löwdin's projections, Sn1's valence shell holds 1.37 s and 3.02 p electrons, of which the p orbital along the axis of Vzz holds 1.14 electrons, and the two across it 0.94 each on average; Sn2's valence shell holds 1.47 s and 3.10 p electrons, of which the p orbital along the axis of Vzz holds 1.26 electrons, and the two across it 0.92 each on average. These counts move charge from anions to cations, so they compare only between sites with like neighbours, and to about 0.03 electron. In our tests such counts followed large changes of a gradient, but not always those of about 10%. In a few test crystals an s electron was worth about +3.6 mm/s of shift, and a p electron −0.4.", "The remaining notes are on the crystal's structure and ground state.", "Another structure of this formula, one built by analogy with a form of LiPrGe₂, in space group Pnma, lies 8 meV per atom below the crystal."]}, "run_times": {"this_property": ["Our DFT code, r²SCAN single point with electric field gradients, 2 runs (8 atoms): 16 s (1,944 k-points) and 18 s (1,008 k-points) on 16 vCPUs (AMD EPYC).", "Our DFT code, r²SCAN single point (8 atoms, 448 k-points): 23 s on 4 vCPUs (AMD EPYC).", "Together these used 11 vCPU-minutes."]}}